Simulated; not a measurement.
{"formula": "Mg3Rh3In", "space_group": "R-3m", "property": "electric field gradients and quadrupole couplings", "method": {"name": "r²SCAN", "program": "dft", "known_error": "In our tests on 74 crystals, 83 quadrupole couplings of various elements lay typically 10% from the measured ones, and within 25% four times in five, though small ones can be far off."}, "notes": ["The gradients are for atoms at rest. Vzz is the tensor's principal value of largest size. A coupling is the size of eQVzz/h, for the isotope's tabulated quadrupole moment Q (Stone, IAEA, INDC(NDS)-0833, 2021).", "Spin–orbit coupling is left out, which can move the gradients at and beside In. In our tests it moved some heavy elements' by next to nothing, and Bi's in Bi₂Se₃ by over half."], "caution": "Some of these results are doubtful; see the notes after them.", "values": {"sites": {"Mg": {"Vzz_1e21_V_per_m2": 2.44, "asymmetry": 0.07, "isotope": "25Mg", "quadrupole_coupling_size_MHz": 11.8, "highest_NQR_line_MHz": 3.52}, "Rh": {"Vzz_1e21_V_per_m2": 5.87, "asymmetry": 0.18}, "In": {"Vzz_1e21_V_per_m2": 20.7, "asymmetry": 0.0, "Vzz_axis": "along c", "isotope": "115In", "quadrupole_coupling_size_MHz": 386, "highest_NQR_line_MHz": 64.3}}}, "structure": {"cell": {"a": 8.804, "c": 5.364}, "sites": [["Mg", "9d", 0.5, 0, 0.5], ["Rh", "9e", 0.5, 0, 0], ["In", "3b", 0, 0, 0.5]], "relaxed_in": "r²SCAN", "starting_structure": "a calculated one from the Alexandria database"}, "ground_state": {"method": "r²SCAN", "program": "dft", "energy_above_hull_meV_per_atom": 8, "magnetic_order": "none"}, "notes_on_the_results": {"notes": ["By Löwdin's projections, In's p orbital along the axis of Vzz holds 0.73 electrons, and the two across it 0.91 each on average. These counts move charge from anions to cations, so they compare only between sites with like neighbours, and to about 0.03 electron. In our tests an imbalance of under 0.2 electron followed the gradient poorly.", "At Mg and Rh, a coarser mesh of k-points may change the gradient by up to a quarter, or by 0.04 × 10²¹ V/m² where it is small."]}, "run_times": {"this_property": ["r²SCAN single point with electric field gradients (7 atoms, 15×15×15 k-mesh): 13 s on 16 vCPUs (AMD EPYC).", "r²SCAN single point with electric field gradients (7 atoms, 12×12×12 k-mesh): 22 s on 4 vCPUs (AMD EPYC).", "r²SCAN single point (7 atoms, 9×9×9 k-mesh): 15 s on 4 vCPUs (AMD EPYC).", "Together these used 5.9 vCPU-minutes."]}}